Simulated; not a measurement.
{"step": "Ni(iPr-dad)2* → Ni(CH3CH(CH3)NCHCHNC(CH3)CH3)(iPr-dad)* + H*", "covered_by": "Cl*, 6 in the cell, or 3.9 a nm²", "abbreviations": {"iPr-dad": "1,4-diisopropyl-1,4-diazabutadiene, C8H16N2"}, "face": "NiSi(111)", "about": "Part of a network of reactions for the thermal atomic layer deposition of NiSi on itself. The slab was cut from the crystal at rev-vdW-DF2's lattice (a = 5.156, b = 3.364, c = 5.600 Å), and is 8.2 Å thick, with its lowest 57% of atoms held and Ni and Si outermost. In rev-vdW-DF2 it had the lowest surface energy, by only 1 to 3%, of 39 endings of 9 low-index faces that aren't polar, each in its smallest cell, at chemical potentials midway between those of the film's equilibria with its two neighbouring solids. In rev-vdW-DF2's tests of this slab with Cl, CO and an adatom, a finer k-mesh than the energies' moved an energy of adsorption by up to 0.01 eV (0.8%), a wider cell (where the site was the same) by 0.009 eV (0.7%), and more held layers by 0.03 eV (2.3%), where the percentages are of those energies' mean size.", "method": "Plane-wave PAW DFT in our DFT code. rev-vdW-DF2 made the structures and vibrations, from starts that learned potentials proposed, and r²SCAN+rVV10, optB88-vdW and RPBE are single points on those structures. optB88-vdW is close kin to rev-vdW-DF2, so their agreement shows little. RPBE has no dispersion, so it binds large fragments too weakly, to the slab and to each other. A star marks what is adsorbed. Energies are electronic, with no zero-point energy unless they say so. PET-MAD ran with D3 dispersion. The slab is Ni56Si64, with its lowest 68 atoms held, in a cell of 1.54 nm² by 30 Å, with a dipole correction. Its k-mesh is 2×2 shifted for structures and 3×3 shifted for energies, which are extrapolated from a Gaussian smearing of 0.2 eV. Each energy had a search for lower electronic states. rev-vdW-DF2's also tested for a magnet, and the other methods have spin only where it found one. In a bond or a structure the slab's atoms are marked (s) and the layer's (l), and z is from the slab's highest atom under the layer alone. Atoms count as bonded within 1.22 times the sum of their covalent radii plus 0.1 Å, and hollows of different stacking aren't told apart. Wavenumbers are with the slab held still, so by the reduced mass the stretch of a bond to one of its atoms is too low, by up to about half where that atom is much the lighter. The layer is held still too, so the stretch of a heavy atom's bond to one of its light atoms can be several times too low. The layer's copies are spectators, and whatever the equation names is added to them. Every structure has that same count, which stay whole on the slab but are arranged anew, and its energy is taken against the layer alone, as its own search arranged it, which needn't be the lowest way. What is added can squeeze the spectators into the rest of a small cell, which can cost more than on a wide face at this coverage. Only a metal atom that is added, bare or in a complex, may bond to spectators, and not if one of its ligands is their like. Any other bond to one counts as another species, and so as another step. Whether such a layer would form, or last at a process's temperature, isn't tested here. Each reactant and product is at its lowest found, in a cell of its own with the whole layer. But Ni(iPr-dad)2* was sought by landing the free molecule, so a lower form may lie behind a barrier. A path may pass through such a form, and the values still count from the given one.", "the_layer_alone_in_rev-vdW-DF2": {"copies_by_their_bonds": {"Cl to 1 Si": 6}}, "search": "The learned potential PET-MAD began 18 scans and 40 guesses with the bonds half made, tried tops in 64 further arrangements of the spectators, and refined the lowest. DFT tried 3 of its lowest paths, and a lower one may exist. Moves between sites, of the spectators too, are taken to be faster than the step.", "known_errors": ["Against 15 barriers of small molecules on Ru, Rh, Ir and NiAl, derived from measurements (three are those of functionals that match molecular beams, one of them RPBE), the mean absolute error was 0.41 eV (46% of the mean size) in rev-vdW-DF2, 0.50 (55%) in r²SCAN+rVV10, 0.35 (39%) in optB88-vdW and 0.16 (18%) in RPBE. On average rev-vdW-DF2 put the 7 from the gas 0.56 eV (77%) too low, the 5 splittings on the surface 0.29 eV (31%) too low and the 3 recombinations 0.28 eV (22%) too high. In rev-vdW-DF2, 29 differences between them of over 0.2 eV (0.87 on average) were 58% off, and 86% had the right sign. So rev-vdW-DF2 missed our pass mark (0.2 eV and 25%, with differences under 50% off and 85% right in sign). RPBE met it. Trends between faces are barely tested. No measured case had a halogen, a precursor or a large ligand, or was on Mo or a silicide.", "In all 26 whole reactions that were checked against tabulated enthalpies (of metal halides, carbonyls and RuO₄), all four methods put the way from the gaseous precursor to the film too far uphill, by a mean 1.6 to 1.9 eV a molecule (47% to 57% of the mean size). Their spread doesn't show this error, and how it's shared among the steps is unknown.", "That check is of clean faces. Among spectators only two values were checked, water's binding among O on Ru and CO's barrier to burning among O on Rh (with 0.44 of a layer, against the measured 0.5), and the mean absolute error was 0.18 eV (20% of the mean size) in rev-vdW-DF2, 0.33 (37%) in r²SCAN+rVV10, 0.18 (21%) in optB88-vdW and 0.27 (30%) in RPBE. These are too few for a pass.", "A lower arrangement may exist. A fragment that is no step's reactant has seldom had such a start.", "Of 161 random states and tops on covered faces, a search twice as long from another seed found one lower by over 0.1 eV for 29 (18%), by 1.12 eV at most, and only a higher one for 25. It found one for 1 of the 2 that had none.", "In 14 random cases with no spin in the narrower cells, VASP's r²SCAN+rVV10 gave the saddles' heights over their two ends within 0.008 eV of this program's on average (1.0% of their mean size), and 0.04 eV at worst."], "outcome": "The top is a saddle that was converged on DFT's forces, with a negative curvature along its mode. DFT relaxations from its two sides gave the structures before and after it. Those could stop at 0.05 eV/Å, so either may be a shelf and no true minimum.", "top_above_the_reactants_eV": {"covered": {"rev-vdW-DF2": 0.62, "r²SCAN+rVV10": 0.28, "optB88-vdW": 0.63, "RPBE": 1.39, "range": "1.11 eV, 152% of their mean size (0.35 eV without RPBE)"}}, "top_above_the_free_molecule_eV": {"covered": {"rev-vdW-DF2": -0.77, "r²SCAN+rVV10": -1.22, "optB88-vdW": -1.11, "RPBE": 1.65, "range": "2.87 eV, 242% of their mean size (0.45 eV without RPBE)", "signs": "differ, but only by RPBE's"}, "clean": {"rev-vdW-DF2": -1.4, "r²SCAN+rVV10": -1.73, "optB88-vdW": -1.52, "RPBE": 1.25}}, "rise_of_the_top_from_the_clean_face_eV": {"rev-vdW-DF2": 0.63, "r²SCAN+rVV10": 0.52, "optB88-vdW": 0.41, "RPBE": 0.4, "range": "0.23 eV, 47% of their mean size (0.22 eV without RPBE)", "signs": "agree"}, "rates": {"about": "By transition-state theory, at kT/h over the highest in free energy of the top and the two sides, with no tunnelling, diffusion or count of equivalent paths. Where two fragments meet, a constant is per site, and is to be multiplied by both coverages. The adsorbate's atoms vibrate harmonically on a rigid slab, with imaginary modes and those under 50 cm⁻¹ raised to that, which understates the entropy of what is loosely bound. They leave out the layer's own vibrations and the entropy of its arrangements. The products apart have no energy here, so no rise to them is counted.", "°C": [200, 300, 400], "forward": {"rev-vdW-DF2_zero_point_change_to_the_top_eV": -0.19, "rev-vdW-DF2_prefactor_over_the_top_at_300_°C_per_s": "2.5e+11", "log10_rate_constant_per_s": {"rev-vdW-DF2": [6.8, 7.6, 8.2], "r²SCAN+rVV10": [10.4, 10.6, 10.8], "optB88-vdW": [6.6, 7.5, 8.1], "RPBE": [-1.5, 0.8, 2.4], "range": [11.9, 9.8, 8.4], "range_without_RPBE": [3.8, 3.1, 2.7]}}, "from_the_gas": {"about": "Of an ideal gas that is trapped at every collision, and then either leaves or takes this step, on 15 sites a nm². It assumes a free way to where the path begins, which may be a ready hole in the layer, so the real chance may be orders of magnitude lower.", "collisions_per_site_and_s_at_10_Pa": [4400.0, 4000.0, 3700.0], "log10_chance_per_collision_if_the_way_in_is_free": {"rev-vdW-DF2": [0.0, -0.3, -1.0], "r²SCAN+rVV10": [0.0, 0.0, 0.0], "optB88-vdW": [0.0, 0.0, 0.0], "RPBE": [-24.3, -21.3, -19.1], "range": [24.3, 21.3, 19.1], "range_without_RPBE": [0.0, 0.3, 1.0]}}}, "in_rev-vdW-DF2": {"apart": {"Ni(iPr-dad)2*": "it lies clear of the slab"}, "along_the_path": {"before": {"eV_against_the_top_on_the_structures_mesh": -0.61, "parting_C44–H45_Å": 1.11, "bonded": "C to 1 Si"}, "top": {"eV_against_the_top_on_the_structures_mesh": 0.0, "parting_C44–H45_Å": 1.61, "bonded": "C to 1 Si; H to 1 Si"}, "after": {"eV_against_the_top_on_the_structures_mesh": -0.13, "parting_C44–H45_Å": 2.3, "bonded": "C to 1 Si; H to 1 Si"}}, "at_the_top": {"bonds_to_the_slab_Å": {"C41–Si(s)": [1.99], "H45–Si(s)": [1.61]}, "own_bonds_Å": {"C2–C6": 1.53, "C6–C8": 1.53, "Ni1–N12": 1.93, "C6–N12": 1.47, "N12–C13": 1.32, "C13–C15": 1.42, "Ni1–N17": 1.91, "C15–N17": 1.32, "N17–C18": 1.47, "C18–C20": 1.52, "C18–C24": 1.52, "C28–C32": 1.53, "C32–C34": 1.53, "Ni1–N38": 1.94, "C32–N38": 1.48, "N38–C39": 1.29, "C39–C41": 1.47, "Ni1–N43": 1.97, "C41–N43": 1.44, "N43–C44": 1.35, "C44–C46": 1.51, "C44–C50": 1.52}, "bader_charge_e": -0.37, "bader_charges_e": {"Ni1": 0.88, "C2": 0.03, "C6": 0.35, "C8": 0.03, "N12": -1.07, "C13": 0.52, "C15": 0.53, "N17": -1.08, "C18": 0.33, "C20": 0.02, "C24": 0.02, "C28": 0.02, "C32": 0.34, "C34": 0.01, "N38": -1.13, "C39": 0.61, "C41": -0.21, "N43": -1.07, "C44": 0.48, "C46": 0.02, "C50": 0.0}, "work_function_eV": {"the_layer_alone": 5.44, "with_it": 3.69}, "moment_of_the_cell_μB": 0.96, "wavenumbers_cm-1": "456i 41 42 59 61 62 72 78 83 91 92 95 104 118 137 157 163 166 182 190 197 204 222 232 233 238 241 254 261 269 285 290 299 314 328 332 369 374 388 397 404 414 435 462 476 496 513 556 566 595 630 675 686 734 787 820 830 847 857 858 865 866 901 903 904 911 913 924 924 931 931 937 965 969 1006 1020 1037 1056 1092 1093 1100 1114 1123 1129 1130 1152 1159 1160 1199 1238 1244 1271 1278 1283 1288 1291 1312 1315 1328 1341 1345 1346 1352 1354 1364 1367 1370 1378 1404 1412 1418 1420 1423 1432 1435 1435 1438 1438 1443 1447 1448 1451 1457 1460 1464 1480 1525 1593 2889 2907 2912 2922 2924 2930 2932 2937 2943 2946 2946 2950 2971 2984 3001 3005 3008 3009 3012 3015 3016 3016 3021 3022 3023 3025 3027 3028 3044 3050 3084", "to_the_nearest_spectators_Å": ["H19–Cl(l) 2.60", "H42–Cl(l) 2.63", "H52–Cl(l) 2.67"], "structure_Å": "Ni1 0.00 0.00 4.10; C2 -1.70 -0.28 7.81; H3 -2.72 -0.39 8.21; H4 -1.07 0.17 8.60; H5 -1.30 -1.28 7.60; C6 -1.71 0.59 6.55; H7 -2.40 0.13 5.82; C8 -2.20 2.01 6.85; H9 -1.57 2.49 7.62; H10 -3.23 1.98 7.23; H11 -2.18 2.63 5.95; N12 -0.40 0.60 5.89; C13 0.65 1.09 6.52; H14 0.60 1.51 7.53; C15 1.87 1.03 5.79; H16 2.82 1.39 6.21; N17 1.78 0.47 4.60; C18 2.95 0.24 3.75; H19 2.78 0.86 2.84; C20 4.29 0.62 4.35; H21 4.35 1.69 4.62; H22 5.08 0.43 3.61; H23 4.51 0.01 5.24; C24 2.92 -1.22 3.31; H25 3.73 -1.41 2.58; H26 3.07 -1.89 4.17; H27 1.96 -1.47 2.83; C28 0.02 -3.32 4.85; H29 0.39 -3.76 3.91; H30 0.75 -2.57 5.20; H31 -0.06 -4.12 5.60; C32 -1.35 -2.68 4.64; H33 -1.69 -2.26 5.61; C34 -2.39 -3.69 4.16; H35 -3.39 -3.25 4.07; H36 -2.11 -4.13 3.19; H37 -2.45 -4.51 4.89; N38 -1.20 -1.49 3.77; C39 -1.93 -1.35 2.71; H40 -2.64 -2.11 2.37; C41 -1.81 -0.11 1.93; H42 -2.83 0.31 1.80; N43 -0.87 0.80 2.52; C44 -1.24 2.09 2.66; H45 -1.34 2.67 1.16; C46 -0.19 3.05 3.18; H47 -0.38 4.07 2.80; H48 0.82 2.74 2.87; H49 -0.22 3.09 4.28; C50 -2.68 2.44 3.00; H51 -2.99 1.85 3.87; H52 -2.76 3.51 3.23; H53 -3.39 2.24 2.19; Si(s) -1.42 -0.57 0.03; Si(s) -1.60 3.12 -0.36; Cl(l) 3.91 3.03 1.96; Cl(l) -5.17 -0.88 1.90; Cl(l) -2.89 5.89 2.03"}}, "notes": ["Ni(iPr-dad)2* is bound differently on the clean face (Ni to 1 Si; N to 1 Si (×2); C to 1 Si), so the two faces' values are of unlike states.", "In RPBE the reactant lies above the free molecule at this structure, so barriers and rates from that state mean little there."], "doubts": ["The barrier to getting through the layer from the gas has no estimate here, and may be what limits this step.", "Some of these results are doubtful; see the notes after them."], "notes_on_the_results": {"doubts": ["Ni(iPr-dad)2* has no bond to the surface, but a Bader charge of +0.54 e in rev-vdW-DF2. The energy of such a transfer of charge depends on the cell's area, and these functionals tend to overstate it."]}, "run_times": ["a search for a fragment's layers with the learned potential PET-MAD (144 atoms): 4,273 s on 16 vCPUs (AMD EPYC).", "anneals by molecular dynamics, and relaxations with a learned potential, and not DFT (126 atoms): 95 s on one shared H100.", "relaxations with a learned potential, and not DFT (126 atoms): 1 s on one shared H100.", "rev-vdW-DF2 relaxation of a slab in our DFT code, 5 runs (126 atoms): 115 to 250 s each on 16 vCPUs (AMD EPYC, Intel Xeon).", "rev-vdW-DF2 single point on a slab in our DFT code, with a search for lower electronic states, 4 runs (126 to 179 atoms): 69 to 2,472 s each on 16 vCPUs (AMD EPYC, Intel Xeon).", "a search for a fragment's poses with the learned potential PET-MAD (173 atoms): 2,710 s on 16 vCPUs (Intel Xeon).", "a search for a step's saddles with the learned potential PET-MAD, 2 runs (173 to 179 atoms): 2,323 to 2,433 s each on 16 vCPUs (AMD EPYC, Intel Xeon).", "a search for a fragment's poses among spectators with the learned potential PET-MAD (179 atoms): 1,022 s on 16 vCPUs (Intel Xeon).", "rev-vdW-DF2 search for a saddle and its ends in our DFT code, with the learned potential PET-MAD choosing the steps, 2 runs (179 atoms): 2,199 to 2,593 s each on 16 vCPUs (AMD EPYC).", "r²SCAN+rVV10 single point on a slab in our DFT code, with a search for lower electronic states (126 atoms): 600 s on 16 vCPUs (Intel Xeon).", "optB88-vdW single point on a slab in our DFT code, with a search for lower electronic states (126 atoms): 192 s on 16 vCPUs (Intel Xeon).", "RPBE single point on a slab in our DFT code, with a search for lower electronic states (126 atoms): 120 s on 16 vCPUs (AMD EPYC).", "r²SCAN+rVV10 single point on a slab in our DFT code, with a search for lower electronic states, 2 runs (179 atoms): 561 to 680 s each on 32 vCPUs (AMD EPYC, Intel Xeon).", "optB88-vdW single point on a slab in our DFT code, with a search for lower electronic states, 2 runs (179 atoms): 390 to 739 s each on 32 vCPUs (Intel Xeon).", "RPBE single point on a slab in our DFT code, with a search for lower electronic states, 2 runs (179 atoms): 327 to 605 s each on 32 vCPUs (AMD EPYC, Intel Xeon).", "rev-vdW-DF2 force constants of an adsorbate by finite differences in our DFT code, 18 runs (179 atoms): 1,139 to 6,141 s each on 16 vCPUs (AMD EPYC, Intel Xeon).", "rev-vdW-DF2 single point on a slab in our DFT code, with a search for lower electronic states (179 atoms): 412 s on 32 vCPUs (Intel Xeon)."]}